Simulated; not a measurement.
{"formula": "PdSe2", "space_group": "Pbcn", "property": "orbital make-up of the electronic states", "method": {"name": "r²SCAN, with Löwdin's projections of the states", "program": "our DFT code", "known_error": "In our tests on 61 crystals, our DFT code and VASP agreed within 0.05 eV on a centre and 1 point on a share nine times in ten, but another choice of orbitals often changes a share by 10 to 60% of itself, and typically moves a centre by 0.1 eV, or by 0.3 for an early metal's d and 0.7 for a metal's p."}, "notes": ["Our DFT code projects the states on free atoms' orbitals, made orthogonal by Löwdin's method, and our own script averages over energy, so counts and shares are approximate.", "A shell's centre is the mean energy of the middle 80% of its filled states, over all its element's atoms, and its marks are the means around their 10% and 90% points. Its count includes its share of the bonds, so a formally empty shell has one too.", "Energies are from the Fermi level, and states are counted down to −12 eV, or −17 for Se 4p. A shell may have gaps between its marks, so its centre is a mean and needn't be a level. Weight in a distant band can pull a mark far out, and the centre too.", "Densities of states are of both spins, and are converged to about 5%, except beside narrow peaks and in dips. Those at the Fermi level are averaged over about 0.1 eV, so beside a steep edge they take in its tail.", "The rest of the states lies in shells that aren't named, such as most elements' outer s, or in no orbital, as between the atoms. Most metals' empty p shells aren't projected on, so their neighbours' counts and shares take in part of that weight.", "These states are calculated without spin–orbit coupling, which would split Se 4p."], "caution": "The crystal's structure or ground state is in some doubt; see the notes after the results.", "structure": {"cell": {"a": 5.007, "b": 7.26, "c": 6.86}, "sites": [["Pd", "4c", 0, 0.143, 0.25], ["Se", "8d", 0.199, 0.4087, 0.049]], "relaxed_in": "r²SCAN", "starting_structure": "a calculated one from the Open Quantum Materials Database"}, "values": {"filled_shells": {"Pd 4d": {"electrons_per_atom": 9.0, "centre_eV": -3.34, "lower_mark_eV": -5.3, "upper_mark_eV": -1.4}, "Se 4p": {"electrons_per_atom": 4.2, "centre_eV": -4.21, "lower_mark_eV": -6.4, "upper_mark_eV": -1.1}}, "states_at_the_fermi_level_per_eV_per_atom": 0.57, "mean_states_per_eV_per_atom_in_ranges_from_the_fermi_level": {"−1.5 to 0 eV": 0.46, "−0.3 to 0 eV": 0.63, "0 to 0.3 eV": 0.45, "0 to 1.5 eV": 0.57}, "shares_at_the_fermi_level_percent": {"Se 4p": 58, "Pd 4d": 35, "the rest": 7}, "states_at_the_fermi_level_per_eV_per_atom_of_its_element": {"Pd 4d": 0.6, "Se 4p": 0.5}}, "ground_state": {"method": "r²SCAN", "program": "our DFT code", "energy_above_hull_meV_per_atom": 110, "magnetic_order": "none"}, "notes_on_the_results": {"notes": ["Within 1.5 eV of the Fermi level the density of states, per eV and atom and averaged over about 0.1 eV, is highest (0.80) at the upper end of that range. Within 1.5 eV of the Fermi level it is lowest (0.16) at −1.35 eV.", "The remaining notes are on the crystal's structure and ground state.", "The crystal lies 110 meV per atom above another structure of this formula, a measured one (COD 1539273) in space group Pbca."]}, "run_times": {"this_property": ["Our DFT code, r²SCAN single point with density of states (12 atoms, 175 k-points, 1,170-point k-mesh for the density of states): 50 s on 16 vCPUs (Intel Xeon)."]}}